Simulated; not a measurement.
{"title": "SiH₂Cl₂(g) → SiH₂Cl* + Cl*, at the two atoms of one dimer (bare Si and bare Si) on otherwise H-covered Si(001)-2×1, with one P atom just under the site", "sort": "dissociative adsorption", "process": "epitaxy on Si from the vapour, or its doping, pretreatment or contamination", "equation": "SiH₂Cl₂(g) → SiH₂Cl* + Cl*", "surface": "H-covered Si(001)-2×1, with one P atom just under the site: rows of dimers, eight to a cell. Each dangling bond bears H, except at the reacting site. The site is the two atoms of one dimer (Si and Si), which are bare. What it costs to uncover a site isn't counted. In the equation, * marks a group on the surface.", "molecules": ["dichlorosilane"], "series": [{"series": "dissociative adsorption, as a guest atom changes (reaction: SiH₂Cl₂(g) → SiH₂Cl* + Cl*; crystal: Si; face: (001)-2×1; cover of the other sites: H; at the two atoms of one dimer (bare Si and bare Si))", "what_changes": "a guest atom", "here": "with one P atom just under the site"}, {"series": "dissociative adsorption, as the reaction changes (crystal: Si; face: (001)-2×1; cover of the other sites: H; a guest atom: with one P atom just under the site; at the two atoms of one dimer (bare Si and bare Si))", "what_changes": "the reaction", "here": "SiH₂Cl₂(g) → SiH₂Cl* + Cl*"}], "method": {"slab": "The slab has 7 atomic layers, and was built at the bulk's r²SCAN+rVV10 lattice constants. Its lowest two layers are held, as is the underside's ending of H. The top's reconstruction and cover were chosen, and weren't tested against others. For this record DFT relaxed all but the 64 held atoms of the slab's 158 (Si₁₁₁PH₄₆), in a periodic cell of 15.37 by 15.37 Å at 90° (2.36 nm²) that is 27.5 Å high.", "dft": "Plane-wave PAW DFT in our DFT code, with a cutoff of 510 eV (around which the plane waves fade out), the single k-point (0.25, 0.25), Gaussian smearing of 0.02 eV and a dipole correction. Each gas is one molecule in a box, at the same cutoff. Structures were converged on r²SCAN+rVV10's own forces, to 0.03 eV/Å unless a doubt says otherwise, by our optimiser, in which a learned potential only chooses the next point. Each energy is then a single point with a search for lower electronic states, magnetic ones included. The values in HSE06-D3(BJ), rev-vdW-DF2 and RPBE are such single points on r²SCAN+rVV10's structures, and not those methods' own minima or saddles. RPBE has no dispersion term, so can put a state that dispersion binds, as it does a large adsorbed molecule, far too high.", "search": "Paths were searched with the potential PET-MAD (PET-MAD-S 1.6, learned from r²SCAN without spin), with D3(BJ) added. From 2 choices of reacting atoms it relaxed 112 poses with the bonds half made, tried to climb from 18 of them to saddles, and drove the bonds from 10 other starts, and found 10 paths, repeats included. 4 of the lowest paths were then tried in DFT. The record gives one that runs downhill from the gas if there is one, and otherwise the lowest, preferring those without side reactions. Each saddle has a negative curvature in DFT, and was followed down on both sides. A lower path, or another reaction altogether, may exist. Any barrier between the gas and the path's start wasn't searched for in DFT.", "zero_point_terms": "They are harmonic, from the vibrations of 11 atoms at and around the reacting bonds, with all the others held. Each is for r²SCAN+rVV10's own states, and needn't suit a method whose value is between others.", "warnings": "The optimiser's points go through the program's interface for dynamics, which can warn of a trajectory's energy whenever the search jumps to an unrelated structure. A real change of electronic state at a given structure shows against its single point, and is then listed as a doubt."}, "known_errors": ["This sort of step missed our check against measurements. Against 3 measured activation energies of hydrides' and HCl's sticking on Si(001) and Ge(001), with zero-point terms added and the lowest of our mechanisms for each, r²SCAN+rVV10 was off by 0.33 eV on average (98% of their mean size), and too low in each. On the same structures the error was 0.26 eV (77%) in HSE06-D3(BJ), 0.21 eV (62%) in rev-vdW-DF2, 0.19 eV (57%) in RPBE. An apparent activation energy of sticking is only a rough measure of the saddle's energy from the gas.", "In 94 random steps of this kind, a second search with two to four times the tries found a path more than 0.1 eV lower, or one with no barrier, in 6, where barriers averaged 1.0 eV. Six slower ones hadn't ended, and neither search can find a mechanism that wasn't among its routes.", "On our structures, mostly of non-metals, VASP's single points repeated 133 of r²SCAN+rVV10's barriers to 0.008 eV on average (1% of their mean size), and 159 reaction energies to 0.012 eV (1%). A finer k-mesh moved such values by under 0.01 eV on average (under 1%), and by 0.17 eV at most.", "Energies are electronic ones, extrapolated to no smearing, with no zero-point, thermal or entropy terms and no spin–orbit coupling. They hold for this slab and coverage, and the slab's size wasn't varied for this case."], "doubts": ["Some of these results are doubtful; see the notes after them."], "reacting_bonds": {"site_and_mechanism": "SiH₂Cl goes to a surface Si atom and Cl to the other", "bonds_to_form": ["Si159–Si11", "Cl160–Si12"], "bonds_to_break": ["Si159–Cl160"]}, "outcome": "One saddle was found on the path.", "values": [{"quantity": "barrier", "definition": "The energy of the saddle less that of the adsorbed complex. The path itself starts 0.03 eV above the latter, and no barrier between those two was calculated.", "eV": {"r²SCAN+rVV10": 0.24, "HSE06-D3(BJ)": 0.25, "rev-vdW-DF2": 0.26, "RPBE": 0.36}, "agreement": "The slab's 3 methods with dispersion span 0.02 eV, or 8% of r²SCAN+rVV10's value.", "zero_point_term_to_add_eV": {"r²SCAN+rVV10": -0.01}}, {"quantity": "saddle's energy from the gas", "definition": "The energy of the saddle less that of the reactants apart. It's negative where the saddle lies below the gas's level.", "eV": {"r²SCAN+rVV10": -0.11, "HSE06-D3(BJ)": -0.27, "rev-vdW-DF2": -0.09, "RPBE": 0.65}, "agreement": "The slab's 3 methods with dispersion agree on the sign, and span 0.18 eV, or 164% of r²SCAN+rVV10's value. RPBE, without dispersion, has the opposite sign to r²SCAN+rVV10.", "zero_point_term_to_add_eV": {"r²SCAN+rVV10": 0.0}}, {"quantity": "reverse barrier", "definition": "The energy of the saddle less that of intermediate 2.", "eV": {"r²SCAN+rVV10": 1.38, "HSE06-D3(BJ)": 1.41, "rev-vdW-DF2": 1.33, "RPBE": 1.31}, "agreement": "The slab's 3 methods with dispersion span 0.08 eV, or 6% of r²SCAN+rVV10's value.", "zero_point_term_to_add_eV": {"r²SCAN+rVV10": -0.02}}, {"quantity": "largest rise", "definition": "Each method's own largest rise from one state to a later one, between the reactants and the products, among the states that it calculated. In r²SCAN+rVV10 it's from the adsorbed complex to the saddle.", "eV": {"r²SCAN+rVV10": 0.24, "HSE06-D3(BJ)": 0.25, "rev-vdW-DF2": 0.26, "RPBE": 0.65}, "agreement": "The slab's 3 methods with dispersion span 0.02 eV, or 8% of r²SCAN+rVV10's value.", "zero_point_term_to_add_eV": {"r²SCAN+rVV10": -0.01}}, {"quantity": "adsorption energy", "definition": "The energy of the adsorbed complex less that of the reactants apart. It's negative where the gas binds, before it reacts. Only places near the reacting sites were searched.", "eV": {"r²SCAN+rVV10": -0.35, "HSE06-D3(BJ)": -0.52, "rev-vdW-DF2": -0.36, "RPBE": 0.29}, "agreement": "The slab's 3 methods with dispersion agree on the sign, and span 0.17 eV, or 49% of r²SCAN+rVV10's value. RPBE, without dispersion, has the opposite sign to r²SCAN+rVV10.", "zero_point_term_to_add_eV": {"r²SCAN+rVV10": 0.01}}, {"quantity": "reaction energy", "definition": "The energy of the path's end less that of the reactants apart. It's negative where the step releases energy. The product is the minimum in which this path ends, and may not be the lowest.", "eV": {"r²SCAN+rVV10": -1.49, "HSE06-D3(BJ)": -1.66, "rev-vdW-DF2": -1.42, "RPBE": -0.64}, "agreement": "The slab's 3 methods with dispersion agree on the sign, and span 0.24 eV, or 16% of r²SCAN+rVV10's value. RPBE, without dispersion, has the same sign as r²SCAN+rVV10.", "zero_point_term_to_add_eV": {"r²SCAN+rVV10": 0.02}}], "rate_constants": {"about": "log₁₀ of rates in s⁻¹ over one saddle at one site, by harmonic transition-state theory. Each takes its method's energies, and r²SCAN+rVV10's quantum vibrations of the atoms that the zero-point terms cover, with those under 50 cm⁻¹ raised to that. The spread is that of the methods with dispersion. It isn't the whole error, since tunnelling, other paths, anharmonic motion and the other atoms' entropy are left out. None is given where a barrier is too low for the theory, or from a molecule that the method binds by under 3kT. They haven't been checked against measurements, and aren't rates of growth or etching.", "tables": [{"of": "From the gas over the saddle. It's for a free site and an ideal gas at 1 Torr, and holds while adsorbed molecules mostly desorb again. None is given where they would mostly fill the site.", "rates": [{"celsius": 400, "log10_per_second": {"r²SCAN+rVV10": 1.5, "HSE06-D3(BJ)": 2.7, "rev-vdW-DF2": 1.4, "RPBE": -4.1}, "spread_in_decades": 1.3}, {"celsius": 600, "log10_per_second": {"r²SCAN+rVV10": 1.6, "HSE06-D3(BJ)": 2.5, "rev-vdW-DF2": 1.5, "RPBE": -2.8}, "spread_in_decades": 1.0}, {"celsius": 800, "log10_per_second": {"r²SCAN+rVV10": 1.6, "HSE06-D3(BJ)": 2.4, "rev-vdW-DF2": 1.5, "RPBE": -2.0}, "spread_in_decades": 0.9}, {"celsius": 1000, "log10_per_second": {"r²SCAN+rVV10": 1.7, "HSE06-D3(BJ)": 2.3, "rev-vdW-DF2": 1.6, "RPBE": -1.3}, "spread_in_decades": 0.7}]}, {"of": "From the adsorbed complex over the saddle. The molecule can desorb instead, so this doesn't rank gases by how readily they react.", "rates": [{"celsius": 400, "log10_per_second": {"r²SCAN+rVV10": 10.0, "HSE06-D3(BJ)": 9.9, "rev-vdW-DF2": 9.8, "RPBE": null}, "spread_in_decades": 0.2}, {"celsius": 600, "log10_per_second": {"r²SCAN+rVV10": 10.4, "HSE06-D3(BJ)": 10.3, "rev-vdW-DF2": 10.2, "RPBE": null}, "spread_in_decades": 0.2}, {"celsius": 800, "log10_per_second": {"r²SCAN+rVV10": 10.6, "HSE06-D3(BJ)": 10.6, "rev-vdW-DF2": 10.5, "RPBE": null}, "spread_in_decades": 0.1}, {"celsius": 1000, "log10_per_second": {"r²SCAN+rVV10": 10.8, "HSE06-D3(BJ)": 10.7, "rev-vdW-DF2": 10.7, "RPBE": null}, "spread_in_decades": 0.1}]}, {"of": "Backwards from intermediate 2 over the saddle.", "rates": [{"celsius": 400, "log10_per_second": {"r²SCAN+rVV10": 2.2, "HSE06-D3(BJ)": 2.0, "rev-vdW-DF2": 2.6, "RPBE": 2.7}, "spread_in_decades": 0.6}, {"celsius": 600, "log10_per_second": {"r²SCAN+rVV10": 4.6, "HSE06-D3(BJ)": 4.4, "rev-vdW-DF2": 4.9, "RPBE": 5.0}, "spread_in_decades": 0.5}, {"celsius": 800, "log10_per_second": {"r²SCAN+rVV10": 6.1, "HSE06-D3(BJ)": 5.9, "rev-vdW-DF2": 6.3, "RPBE": 6.4}, "spread_in_decades": 0.4}, {"celsius": 1000, "log10_per_second": {"r²SCAN+rVV10": 7.1, "HSE06-D3(BJ)": 7.0, "rev-vdW-DF2": 7.3, "RPBE": 7.4}, "spread_in_decades": 0.3}]}]}, "notes": ["Where two minima follow each other on the path, the saddle between them wasn't located. They can differ in conformation or in bonding.", "HSE06-D3(BJ)'s values are less sure, since the program warned of the saddle, intermediate 2 and the path's end (dispersion reference change, gap may close)."], "states": {"about": "All of these are r²SCAN+rVV10's, unless a key names another method. An atom's number is its place in the cell, and a bonded neighbour is any atom within about 1.3 times the sum of the covalent radii, which at a saddle can be a mere contact. Energies count from the surface before the step, with any arriving gas far away. An imaginary wavenumber is from DFT's curvature along a direction that the optimiser's model gave, so its size is a lower limit. Stiff vibrations are the harmonic ones above 1300 cm⁻¹, of the atoms around the reacting bonds alone. Bader's charges are left out where their basins were doubtful, and on a slab with covalent bonds between like atoms, where their signs can mislead. Löwdin's are on another scale, and are too positive by the electrons that their orbitals miss, as their mean shows. Atoms' moments are Hirshfeld's. A slab's gap and edges are those of the whole thin slab at its k-points, surface states and underside included, so they aren't the material's own. Those points omit Γ, so they can overstate even the slab's gap, and serve only to compare states. Where a molecule has no bound empty level, its LUMO is a state of its box. The dipole is the whole cell's, and is positive where its positive end is on top.", "in_order": [{"state": "the surface before the step", "is": "a minimum", "bonded_neighbours_Å": {"Si11": "P23 2.38, Si27 2.41, Si12 2.43", "Si12": "Si24 2.34, Si28 2.35, Si11 2.43"}, "loewdin_charges_e": {"Si11": -0.13, "Si12": 0.02, "mean of all atoms": 0.04}, "moments_muB": {"cell": 1.0, "Si12": 0.58}, "gap_eV": {"r²SCAN+rVV10": 1.1, "HSE06-D3(BJ)": 1.41}, "band_edges_from_the_vacuum_eV": {"r²SCAN+rVV10": {"highest_filled": -4.86, "lowest_empty": -3.76}, "HSE06-D3(BJ)": {"highest_filled": -5.01, "lowest_empty": -3.6}}, "dipole_e_Å": 0.05}, {"state": "the arriving gas", "is": "a molecule of SiH₂Cl₂", "lengths_Å": {"Si159–Cl160": 2.04}, "stiff_vibrations_per_cm": [2268, 2280], "bonded_neighbours_Å": {"Si159": "H162 1.47, H163 1.47, Cl160 2.04, Cl161 2.04", "Cl160": "Si159 2.04"}, "loewdin_charges_e": {"Si159": 0.97, "Cl160": -0.24, "mean of all atoms": 0.07}, "homo_lumo_gap_eV": {"r²SCAN+rVV10": 7.38, "HSE06-D3(BJ)": 8.03}}, {"state": "the adsorbed complex", "is": "a minimum off the path, the lowest that was found with the gas whole and none of the step's bonds parted, which may lie at another site", "energy_eV": -0.35, "lengths_Å": {"Si159–Cl160": 2.05, "Si159–Si12": 3.83, "Cl160–H153": 3.04}, "stiff_vibrations_per_cm": [2262, 2278], "bonded_neighbours_Å": {"Si12": "Si24 2.34, Si28 2.35, Si11 2.43", "H153": "Si9 1.49", "Si159": "H162 1.47, H163 1.47, Cl161 2.04, Cl160 2.05", "Cl160": "Si159 2.05"}, "loewdin_charges_e": {"Si12": 0.01, "H153": -0.05, "Si159": 0.94, "Cl160": -0.23, "mean of all atoms": 0.04}, "moments_muB": {"cell": 1.0, "Si12": 0.53}, "gap_eV": {"r²SCAN+rVV10": 1.08, "HSE06-D3(BJ)": 1.4}, "dipole_e_Å": 0.24}, {"state": "the path's start", "is": "a minimum", "energy_eV": -0.32, "lengths_Å": {"Si159–Si11": 4.75, "Cl160–Si12": 3.99, "Si159–Cl160": 2.05}}, {"state": "intermediate 1", "is": "a minimum", "energy_eV": -0.28, "lengths_Å": {"Si159–Si11": 3.71, "Cl160–Si12": 5.34, "Si159–Cl160": 2.04}}, {"state": "the saddle", "is": "a saddle", "energy_eV": -0.11, "lengths_Å": {"Si159–Si11": 2.74, "Cl160–Si12": 4.36, "Si159–Cl160": 2.09}, "angles_deg": {"Cl160–Si159–Si11": 86, "Si159–Cl160–Si12": 88}, "imaginary_wavenumber_per_cm": 44, "stiff_vibrations_per_cm": [2063, 2163], "bonded_neighbours_Å": {"Si11": "P23 2.37, Si27 2.39, Si12 2.42, Si159 2.74", "Si12": "Si24 2.34, Si28 2.35, Si11 2.42", "Si159": "H163 1.49, H162 1.50, Cl160 2.09, Cl161 2.10, Si11 2.74", "Cl160": "Si159 2.09"}, "loewdin_charges_e": {"Si11": -0.02, "Si12": 0.03, "Si159": 0.8, "Cl160": -0.27, "mean of all atoms": 0.04}, "moments_muB": {"cell": 1.0, "Si12": 0.59}, "gap_eV": {"r²SCAN+rVV10": 1.14, "HSE06-D3(BJ)": 1.47}, "dipole_e_Å": -0.36}, {"state": "intermediate 2", "is": "a minimum", "energy_eV": -1.49, "lengths_Å": {"Si159–Si11": 2.35, "Cl160–Si12": 2.09, "Si159–Cl160": 4.29}, "stiff_vibrations_per_cm": [2184, 2226], "bonded_neighbours_Å": {"Si11": "P23 2.33, Si27 2.34, Si159 2.35, Si12 2.39", "Si12": "Cl160 2.09, Si24 2.34, Si28 2.34, Si11 2.39", "Si159": "H163 1.48, H162 1.49, Cl161 2.07, Si11 2.35", "Cl160": "Si12 2.09"}, "loewdin_charges_e": {"Si11": 0.04, "Si12": 0.37, "Si159": 0.63, "Cl160": -0.25, "mean of all atoms": 0.04}, "moments_muB": {"cell": 1.0}, "gap_eV": {"r²SCAN+rVV10": 0.17, "HSE06-D3(BJ)": 0.34}, "dipole_e_Å": 0.05}, {"state": "the path's end", "is": "a minimum", "energy_eV": -1.49, "lengths_Å": {"Si159–Si11": 2.34, "Cl160–Si12": 2.09, "Si159–Cl160": 3.88}, "stiff_vibrations_per_cm": [2217, 2231], "bonded_neighbours_Å": {"Si11": "Si27 2.34, Si159 2.34, Si12 2.38, P23 2.35", "Si12": "Cl160 2.09, Si28 2.33, Si24 2.34, Si11 2.38", "Si159": "H162 1.48, H163 1.48, Cl161 2.07, Si11 2.34", "Cl160": "Si12 2.09"}, "loewdin_charges_e": {"Si11": 0.03, "Si12": 0.36, "Si159": 0.62, "Cl160": -0.26, "mean of all atoms": 0.04}, "moments_muB": {"cell": 1.0}, "gap_eV": {"r²SCAN+rVV10": 0.17, "HSE06-D3(BJ)": 0.34}, "dipole_e_Å": 0.09}]}, "structures": {"about": "Positions in Å of the reacting groups and the atoms that hold them, with the vacuum along +z. The slab is periodic in its plane, so two bonded atoms may be printed a cell apart. The minima and saddles are r²SCAN+rVV10's.", "the path's start": "Si11 8.20 7.60 15.23; Si12 10.60 7.69 14.89; P23 7.84 5.83 13.67; Si24 11.41 5.80 13.78; Si27 7.81 9.50 13.79; Si28 11.41 9.60 13.78; Si159 11.69 6.71 18.32; Cl160 13.30 6.00 17.29; Cl161 11.70 8.75 18.33; H162 10.45 6.23 17.67; H163 11.81 6.25 19.72", "the saddle": "Si11 8.27 7.62 15.13; Si12 10.68 7.69 14.92; P23 7.84 5.81 13.67; Si24 11.42 5.79 13.77; Si27 7.80 9.54 13.79; Si28 11.42 9.61 13.77; Si159 6.52 7.05 17.16; Cl160 8.17 6.30 18.20; Cl161 6.16 9.12 17.14; H162 5.99 6.26 16.00; H163 5.50 6.72 18.19", "the path's end": "Si11 8.43 7.68 14.87; Si12 10.82 7.70 14.88; P23 7.84 5.75 13.68; Si24 11.45 5.76 13.75; Si27 7.79 9.62 13.75; Si28 11.42 9.64 13.73; Si159 7.69 7.27 17.05; Cl160 11.55 7.69 16.85; Cl161 5.92 6.19 17.01; H162 8.67 6.44 17.80; H163 7.43 8.53 17.79"}, "notes_on_the_results": {"doubts": ["Off the path, the search met a minimum at -0.56 eV in r²SCAN+rVV10, in which bonds have already changed (Si159–Cl161 parted). So there may be an easier way, and no value counts from it."]}, "run_times": ["relaxations with the learned potential PET-MAD and D3(BJ) (158 atoms): 48 s on 8 vCPUs (Intel Xeon).", "search for the step's paths with the learned potential PET-MAD and D3(BJ) (163 atoms): 2,583 s on 16 vCPUs (AMD EPYC).", "r²SCAN+rVV10 relaxation in our DFT code, with the learned potential PET-MAD choosing the steps, 4 runs (158 to 163 atoms): 198 to 460 s each on 16 vCPUs (AMD EPYC).", "r²SCAN+rVV10 single point in our DFT code, with a search for lower electronic states, 9 runs (158 to 163 atoms): 150 to 271 s each on 16 vCPUs (AMD EPYC).", "r²SCAN+rVV10 relaxation of a molecule in our DFT code, with the learned potential PET-MAD choosing the steps (5 atoms): 17 s on 8 vCPUs (AMD EPYC).", "r²SCAN+rVV10 single point of a molecule in our DFT code, with a search for lower electronic states (5 atoms): 21 s on 8 vCPUs (AMD EPYC).", "r²SCAN+rVV10 search for saddles and their ends in our DFT code, with the learned potential PET-MAD choosing the steps (163 atoms): 17,059 s on 16 vCPUs (AMD EPYC).", "rev-vdW-DF2 single point of a molecule in our DFT code, with a search for lower electronic states (5 atoms): 11 s on 8 vCPUs (AMD EPYC).", "RPBE single point of a molecule in our DFT code, with a search for lower electronic states (5 atoms): 7 s on 8 vCPUs (AMD EPYC).", "HSE06-D3(BJ) single point of a molecule in our DFT code, with a search for lower electronic states (5 atoms): 16 s on 8 vCPUs (AMD EPYC).", "rev-vdW-DF2 single point in our DFT code, with a search for lower electronic states (158 atoms): 86 s on 16 vCPUs (AMD EPYC).", "RPBE single point in our DFT code, with a search for lower electronic states (158 atoms): 74 s on 16 vCPUs (AMD EPYC).", "HSE06-D3(BJ) single point in our DFT code, with a search for lower electronic states (158 atoms): 20 s on one H200.", "rev-vdW-DF2 single points on 4 structures in our DFT code, with a search for lower electronic states (163 atoms): 526 s on 16 vCPUs (AMD EPYC).", "RPBE single points on 4 structures in our DFT code, with a search for lower electronic states (163 atoms): 529 s on 16 vCPUs (AMD EPYC).", "HSE06-D3(BJ) single points on 4 structures in our DFT code, with a search for lower electronic states (163 atoms): 141 s on one H100.", "r²SCAN+rVV10 force constants by finite differences in our DFT code, 5 runs (158 to 163 atoms): 1,085 to 3,325 s each on 16 vCPUs (AMD EPYC, Intel Xeon).", "r²SCAN+rVV10 force constants by finite differences in our DFT code (5 atoms): 58 s on 8 vCPUs (AMD EPYC)."]}